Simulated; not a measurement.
{"material": "amorphous Co₄₀Fe₂₉B₂₆Ta₅", "nominal_atomic_percent": {"B": 26.0, "Co": 40.0, "Fe": 29.0, "Ta": 5.0}, "how_its_cells_were_made": "The learned potential PET-OMat-S 1.0 cooled 4 melts of about 100 atoms (starting temperature 2500 to 2900 K) at 70 to 80 K/ps, with its pressure corrected to DFT's, to 45% of their starting temperature, and then to 300 K in a few ps. VASP, in r²SCAN at one k-point, with collinear spin from a ferromagnetic start, then relaxed each glass's atoms and volume at 0 K. So fast a quench leaves more disorder than a real glass has, and the composition may really crystallise or unmix.", "cell": "Number 3 of 3. One cell's values scatter about the glass's.", "atoms_in_the_cell": {"B": 26, "Co": 41, "Fe": 29, "Ta": 5}, "structure": {"method": "A learned potential's quench, relaxed in r²SCAN by VASP.", "cubic_cell_side_angstrom": 10.025, "positions_angstrom": {"B": [[5.76, 9.44, 6.93], [7.82, 4.12, 4.71], [2.15, 3.09, 4.01], [2.48, 8.72, 8.88], [4.07, 2.43, 6.4], [5.63, 3.44, 9.15], [6.65, 8.53, 3.74], [6.96, 4.27, 6.22], [8.53, 0.61, 0.63], [0.49, 5.34, 2.17], [7.58, 2.8, 3.72], [0.64, 1.18, 9.09], [0.39, 9.38, 4.02], [1.71, 6.58, 6.62], [2.96, 3.46, 7.4], [9.93, 4.03, 8.43], [3.75, 7.35, 2.59], [1.15, 8.14, 1.48], [3.22, 0.47, 2.72], [3.06, 2.7, 0.23], [7.83, 1.52, 8.0], [8.35, 4.62, 9.1], [6.13, 5.75, 1.37], [9.19, 8.66, 6.48], [3.95, 7.49, 9.08], [1.71, 9.96, 1.62]], "Co": [[8.34, 8.63, 0.25], [0.77, 3.44, 2.62], [9.8, 4.39, 0.5], [0.78, 9.18, 9.9], [4.36, 9.58, 8.71], [1.55, 2.87, 8.89], [6.17, 0.28, 4.75], [5.52, 7.62, 7.81], [5.92, 1.52, 7.22], [3.71, 1.8, 4.42], [1.42, 4.73, 7.25], [9.99, 7.11, 3.31], [8.41, 2.26, 1.95], [2.53, 0.78, 10.0], [8.12, 7.9, 8.09], [9.69, 9.49, 2.12], [7.31, 3.41, 8.06], [9.59, 6.05, 8.5], [2.98, 2.33, 2.13], [2.03, 6.48, 2.14], [8.62, 8.58, 4.49], [7.21, 4.02, 0.67], [4.05, 0.42, 6.49], [7.68, 6.34, 10.01], [4.8, 8.31, 5.36], [6.95, 7.86, 5.89], [0.66, 8.15, 7.7], [4.67, 0.58, 0.87], [3.13, 6.85, 4.6], [8.97, 2.3, 9.52], [1.03, 8.0, 5.33], [7.75, 7.33, 2.32], [3.71, 5.96, 7.26], [7.82, 6.13, 4.52], [4.79, 3.63, 0.93], [3.02, 8.16, 7.01], [9.8, 6.86, 0.94], [3.1, 8.48, 0.81], [8.71, 4.73, 2.74], [7.04, 9.86, 1.99], [3.46, 4.42, 9.05]], "Fe": [[4.69, 9.16, 3.08], [7.75, 0.03, 6.52], [2.54, 9.77, 5.05], [5.64, 3.1, 5.01], [4.12, 2.05, 8.63], [6.43, 4.53, 3.01], [1.26, 1.15, 3.47], [5.57, 6.8, 3.21], [2.14, 4.37, 0.98], [0.13, 0.38, 5.78], [9.08, 4.43, 6.44], [9.25, 9.99, 8.32], [1.81, 2.27, 5.96], [0.6, 1.7, 1.1], [3.3, 4.23, 5.51], [9.73, 2.82, 4.55], [9.38, 6.67, 6.19], [5.15, 4.0, 7.22], [6.75, 9.79, 8.93], [6.59, 1.79, 0.05], [1.88, 0.36, 7.65], [7.77, 2.29, 5.86], [5.39, 5.78, 5.44], [2.11, 8.69, 3.12], [7.22, 5.87, 7.42], [4.02, 6.07, 0.89], [9.77, 2.22, 7.26], [8.47, 0.79, 3.86], [5.56, 5.6, 9.2]], "Ta": [[5.69, 8.02, 0.69], [1.03, 5.2, 4.63], [3.83, 4.66, 3.18], [1.84, 6.49, 9.36], [5.62, 1.92, 2.69]]}}, "density": {"method": "The volume that VASP's r²SCAN gave after the learned potential's quench.", "known_error": "Against 31 measured amorphous metals it was 3% high on average, and its root-mean-square error in a change was 9%.", "g_per_cm3": 8.61}}